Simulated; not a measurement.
{"formula": "Nb5Mo4Ni", "space_group": "P4/mmm", "property": "orbital make-up of the electronic states", "method": {"name": "r²SCAN, with Löwdin's projections of the states", "program": "our DFT code", "known_error": "In our tests on 61 crystals, our DFT code and VASP agreed within 0.05 eV on a centre and 1 point on a share nine times in ten, but another choice of orbitals often changes a share by 10 to 60% of itself, and typically moves a centre by 0.1 eV, or by 0.3 for an early metal's d and 0.7 for a metal's p."}, "notes": ["Our DFT code projects the states on free atoms' orbitals, made orthogonal by Löwdin's method, and our own script averages over energy, so counts and shares are approximate.", "A shell's centre is the mean energy of the middle 80% of its filled states, over all its element's atoms, and its marks are the means around their 10% and 90% points. Its count includes its share of the bonds, so a formally empty shell has one too.", "Energies are from the Fermi level, and states are counted down to −12 eV, or −17 for Nb 4d and Mo 4d. A shell may have gaps between its marks, so its centre is a mean and needn't be a level. Weight in a distant band can pull a mark far out, and the centre too.", "Densities of states are of both spins, and are converged to about 5%, except beside narrow peaks and in dips. Those at the Fermi level are averaged over about 0.1 eV, so beside a steep edge they take in its tail.", "The rest of the states lies in shells that aren't named, such as most elements' outer s, or in no orbital, as between the atoms. Most metals' empty p shells aren't projected on, so their neighbours' counts and shares take in part of that weight.", "The remaining notes are on the crystal's structure and ground state.", "r²SCAN can give a metal moments that are too large, or that the real one lacks, and can choose the wrong order."], "structure": {"cell": {"a": 3.221, "c": 15.699}, "sites": [["Nb", "1a", 0, 0, 0], ["Nb", "2g", 0, 0, 0.2053], ["Nb", "2g", 0, 0, 0.4057], ["Mo", "2h", 0.5, 0.5, 0.1022], ["Mo", "2h", 0.5, 0.5, 0.3082], ["Ni", "1d", 0.5, 0.5, 0.5]], "relaxed_in": "r²SCAN", "starting_structure": "a calculated one from the Alexandria database"}, "values": {"filled_shells": {"Nb 4d": {"electrons_per_atom": 4.2, "centre_eV": -2.27, "lower_mark_eV": -4.0, "upper_mark_eV": -0.6}, "Mo 4d": {"electrons_per_atom": 5.3, "centre_eV": -2.1, "lower_mark_eV": -3.8, "upper_mark_eV": -0.6}, "Ni 3d": {"electrons_per_atom": 8.7, "centre_eV": -2.47, "lower_mark_eV": -3.7, "upper_mark_eV": -1.0}}, "states_at_the_fermi_level_per_eV_per_atom": 0.74, "mean_states_per_eV_per_atom_in_ranges_from_the_fermi_level": {"−1.5 to 0 eV": 1.15, "−0.3 to 0 eV": 0.73, "0 to 0.3 eV": 0.77, "0 to 1.5 eV": 0.62}, "shares_at_the_fermi_level_percent": {"Nb 4d": 42, "Mo 4d": 33, "Ni 3d": 11, "the rest": 15}, "states_at_the_fermi_level_per_eV_per_atom_of_its_element": {"Nb 4d": 0.62, "Mo 4d": 0.61, "Ni 3d": 0.81}}, "ground_state": {"method": "r²SCAN", "program": "our DFT code", "energy_above_hull_meV_per_atom": 48, "magnetic_order": "antiferromagnetic"}, "notes_on_the_results": {"notes": ["Within 1.5 eV of the Fermi level the density of states, per eV and atom and averaged over about 0.1 eV, is highest (1.46) at −1.15 eV. Within 1.5 eV of the Fermi level it is lowest (0.49) at +1.20 eV."]}, "run_times": {"this_property": ["Our DFT code, r²SCAN single point with density of states, 2 runs (20 atoms, 8×8×8 k-mesh, 15×15×15 k-mesh for the density of states, spin-polarised): 3.0 to 4.0 min each on 16 vCPUs (AMD EPYC)."]}}